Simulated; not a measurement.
{"formula": "YBi2O4F", "space_group": "P4/mmm", "property": "phonon spectrum", "method": {"name": "harmonic phonons by finite displacements in r²SCAN", "program": "Our DFT code for the forces and phonopy 4.13 for the interpolation, with our own scripts for the force constants and sums", "known_error": "In our tests of r²SCAN, 11 of 136 crystals with a measured structure had an imaginary mode, and in 7 crystals whose lowest mode was at 20i to 73i cm⁻¹, VASP's lay within 9 cm⁻¹ of it."}, "notes": ["The force constants are from frozen waves at 7 distinct wavevectors, on a superlattice that is at least 10 Å across.", "The LO–TO splitting is from Born charges and ε∞ found by perturbation theory in our DFT code with r²SCAN.", "The optical frequencies at Γ are without the shift of the longitudinal modes.", "The zone's boundary is listed only where a wave doubles the cell.", "The dispersion's lines are in the reciprocal axes of the conventional cell, and run from Γ up to the wave that doubles the primitive cell. A point with * is interpolated, which is least sure for the lowest branches, and can make a real mode imaginary. At ζ = 0 the longitudinal modes have their shift for that direction.", "A negative frequency is an imaginary one.", "The vibrations are calculated without spin–orbit coupling, which can shift them with such heavy atoms.", "The remaining notes are on the crystal's structure and ground state.", "The gap in r²SCAN is typically 20 to 30% too narrow, by our tests.", "With spin–orbit coupling a gap in r²SCAN is usually too narrow, so it needn't be nearer the real one than the gap without."], "caution": "Some of these results are doubtful; see the notes after them.", "structure": {"cell": {"a": 3.803, "c": 8.534}, "sites": [["Y", "1a", 0, 0, 0], ["Bi", "2h", 0.5, 0.5, 0.2951], ["O", "4i", 0, 0.5, 0.163], ["F", "1b", 0, 0, 0.5]], "relaxed_in": "r²SCAN", "starting_structure": "a calculated one from the Open Quantum Materials Database"}, "values": {"has_imaginary_modes": true, "most_imaginary_frequency_cm-1": -84, "most_imaginary_at": "Z", "highest_frequency_cm-1": 617, "optical_frequencies_at_gamma_cm-1": [-84, -84, 47, 47, 72, 139, 139, 139, 250, 296, 296, 303, 303, 325, 436, 455, 490, 490, 492, 492, 563], "highest_longitudinal_frequency_at_gamma_cm-1": 581, "frequencies_at_zone_boundary_cm-1": {"Z": [-84, -84, -24, -24, 57, 57, 65, 112, 136, 136, 173, 253, 299, 299, 301, 301, 326, 436, 491, 491, 491, 491, 561, 565], "M": [-56, -56, 65, 116, 127, 127, 132, 132, 146, 160, 205, 215, 232, 232, 253, 274, 299, 299, 392, 392, 499, 563, 574, 617], "X": [-50, -45, 32, 61, 66, 100, 105, 131, 142, 149, 210, 229, 263, 398, 402, 404, 413, 421, 423, 451, 467, 497, 512, 561], "R": [-50, -25, 43, 62, 65, 90, 92, 126, 142, 153, 211, 228, 267, 398, 403, 412, 416, 422, 424, 450, 456, 512, 529, 534], "A": [-47, -47, 70, 110, 110, 122, 138, 142, 142, 159, 205, 215, 231, 231, 253, 274, 303, 303, 390, 390, 500, 562, 596, 599]}, "dispersion_cm-1": {"(ζ, 0, 0)": {"ζ = 0": [-84, 0, 0, 0, 47, 47, 50, 72, 139, 139, 140, 250, 296, 296, 303, 325, 436, 451, 455, 490, 490, 492, 563, 581], "ζ = 1/8*": [-83, -22, 33, 40, 51, 52, 64, 82, 133, 139, 160, 239, 303, 308, 312, 332, 431, 445, 450, 487, 490, 495, 557, 580], "ζ = 1/4*": [-77, -34, 38, 56, 56, 59, 106, 107, 133, 140, 192, 223, 290, 338, 339, 361, 424, 426, 449, 476, 481, 499, 542, 574], "ζ = 3/8*": [-62, -42, 34, 61, 65, 77, 115, 129, 140, 141, 212, 218, 272, 375, 381, 387, 413, 417, 455, 457, 465, 499, 524, 565], "ζ = 1/2": [-50, -45, 32, 61, 66, 100, 105, 131, 142, 149, 210, 229, 263, 398, 402, 404, 413, 421, 423, 451, 467, 497, 512, 561]}, "(ζ, ζ, 0)": {"ζ = 0": [-84, 0, 0, 0, 47, 47, 50, 72, 139, 139, 140, 250, 296, 296, 303, 325, 436, 451, 455, 490, 490, 492, 563, 581], "ζ = 1/8*": [-80, -31, 22, 37, 47, 65, 90, 92, 129, 156, 162, 233, 277, 294, 322, 351, 427, 438, 460, 475, 479, 507, 551, 586], "ζ = 1/4*": [-72, -35, -35, 65, 74, 94, 111, 114, 144, 191, 196, 209, 245, 276, 301, 357, 392, 418, 442, 457, 457, 541, 541, 598], "ζ = 3/8*": [-62, -49, 45, 99, 110, 117, 117, 117, 150, 183, 221, 224, 225, 255, 265, 317, 318, 332, 406, 416, 488, 555, 567, 611], "ζ = 1/2": [-56, -56, 65, 116, 127, 127, 132, 132, 146, 160, 205, 215, 232, 232, 253, 274, 299, 299, 392, 392, 499, 563, 574, 617]}, "(0, 0, ζ)": {"ζ = 0": [-84, -84, 0, 0, 0, 47, 47, 139, 139, 139, 168, 251, 296, 296, 303, 303, 325, 436, 490, 490, 492, 492, 562, 563], "ζ = 1/8*": [-84, -84, -11, -11, 21, 49, 49, 135, 138, 138, 169, 251, 297, 297, 303, 303, 325, 436, 490, 490, 492, 492, 561, 564], "ζ = 1/4*": [-84, -84, -19, -19, 41, 53, 53, 127, 137, 137, 171, 252, 297, 297, 302, 302, 325, 436, 490, 490, 492, 492, 561, 564], "ζ = 3/8*": [-84, -84, -23, -23, 56, 56, 57, 117, 136, 136, 173, 253, 298, 298, 302, 302, 326, 436, 491, 491, 492, 492, 561, 565], "ζ = 11/24*": [-84, -84, -24, -24, 57, 57, 64, 113, 136, 136, 173, 253, 299, 299, 301, 301, 326, 435, 491, 491, 491, 491, 561, 565], "ζ = 1/2": [-84, -84, -24, -24, 57, 57, 65, 112, 136, 136, 173, 253, 299, 299, 301, 301, 326, 436, 491, 491, 491, 491, 561, 565]}}, "density_of_states": {"bin_width_cm-1": 40, "percent_of_modes": [3, 7, 11, 9, 4, 7, 4, 6, 5, 5, 8, 8, 4, 6, 4, 1], "percent_imaginary": 9.6}, "mean_frequency_cm-1": null, "zero_point_energy_meV_per_atom": null, "vibrational_entropy_J_per_K_mol_atoms": null, "isochoric_heat_capacity_J_per_K_mol_atoms": null}, "ground_state": {"method": "r²SCAN", "program": "our DFT code", "energy_above_hull_meV_per_atom": 30, "magnetic_order": "none"}, "notes_on_the_results": {"notes": ["There are imaginary modes at 7 of the 7 wavevectors that were calculated. The lowest calculated mode is 84i cm⁻¹ at Z. It has 92% of its kinetic energy on F, and moves the atoms mostly perpendicular to c. F moves furthest. So the crystal would distort at 0 K, unless zero-point motion prevents it. Heat can make such a structure stable, which harmonic phonons can't show.", "The sums over the modes don't count as values, since they need every mode to be real. With every imaginary mode, which is 9.6% of all, taken as a real one of the same size, the sums over the zone give a mean frequency of 265 cm⁻¹, a zero-point energy of 49.3 meV per atom, and at 298 K an entropy of 29.2 and a heat capacity of 21.0 J/(K·mol of atoms)."]}, "run_times": {"this_property": ["Our DFT code, r²SCAN single point, 9 runs (8 atoms, 256 k-points): 10 to 27 s each on 4 vCPUs (AMD EPYC), summing to 3.2 min.", "Our DFT code, r²SCAN single point, 24 runs: from 9 s (16 atoms, 128 k-points) to 35 s (32 atoms, 64 k-points) on 16 vCPUs (AMD EPYC), summing to 7.5 min.", "Our DFT code, r²SCAN DFPT permittivity and Born charges with their ground state (8 atoms, 128 k-points, further k-points of its own for the field's response): 32 s on 4 vCPUs (AMD EPYC).", "phonopy, phonon spectrum and thermal properties from given force constants (8 atoms): 2 s on 4 vCPUs (AMD EPYC).", "phonopy, phonon density of states from given force constants (8 atoms): 2 s on 4 vCPUs (AMD EPYC).", "phonopy, phonon dispersion from given force constants (8 atoms): 2 s on 4 vCPUs (AMD EPYC).", "Together these used 2.3 vCPU-hours."]}}